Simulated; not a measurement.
{"formula": "Bi3SbTe6", "space_group": "P2_1/m", "property": "Seebeck coefficient against doping and temperature", "of": {"carriers": "holes"}, "method": {"name": "Boltzmann equation at a constant relaxation time, on r²SCAN's bands with spin–orbit coupling and without rVV10", "program": "The DFT code and BoltzTraP2 26.3.1", "known_error": "In our tests on 18 doped crystals with gaps under 1 eV in r²SCAN, it missed 76 measured coefficients by 24 μV/K in the median, and nine in ten by under 100. Our checks add no k-points between the lines that a note describes, so a value can occasionally be off by several times what they show, above all where many bands cross near an edge, as in a supercell."}, "notes": ["The undoped values hang on the gap, and the coefficient above all on the assumption that electrons and holes have the same relaxation time. At 300 K they hold only for a perfect crystal, since a real one's defects can outnumber so few carriers.", "Each mass is that of one parabolic band with as many holes and the same conductivity or Seebeck coefficient. Those are of the holes alone, and count the undoped crystal's own among them.", "The values without an axis are for grains of all orientations side by side. In so low a symmetry the axes are the conductivity's principal ones, which are found anew at each doping and temperature.", "While one sign of carrier conducts, the coefficient depends on how the relaxation time changes with energy, and not on its length. The second set of values has scattering in proportion to the density of states, which in doped crystals missed measurements by more, nearly always falling short, and sometimes had the wrong sign.", "The highest power factor is sought among the dopings of 10¹⁷ to 10²¹ per cm³ that give the coefficient the carriers' own sign, and leave the Fermi level within 0.5 eV of the gap.", "Doping only moves the Fermi level in the static crystal's bands, which is crude at 10²¹ per cm³. Phonon drag and polarons are left out, and whether the crystal can be so doped or so heated isn't calculated.", "The remaining notes are on the crystal's structure and ground state.", "The ground state's band edges weren't searched for again with spin–orbit coupling, so its gap with that may be too wide. The ground state's two gaps alone don't show whether spin–orbit coupling has inverted the bands.", "Without spin–orbit coupling, the gap in r²SCAN+rVV10 of a compound of Pb, Bi or Po can be far wider than the real one, as it is in PbTe and Bi₂Te₃.", "With spin–orbit coupling a gap in r²SCAN+rVV10 is usually too narrow, unless the bands are inverted, so it needn't be nearer the real one than the gap without."], "caution": "Some of these results are doubtful; see the notes after them.", "values": {"net_doping_per_cm3": [1e+18, 1e+19, 1e+20, 1e+21], "seebeck_coefficient_microvolt_per_K": {"300 K": [528, 334, 151, null], "600 K": [null, 247, 235, null], "900 K": [null, null, 209, 124]}, "seebeck_coefficient_with_scattering_by_density_of_states_microvolt_per_K": {"300 K": [null, null, null, null], "600 K": [null, 116, null, null], "900 K": [null, null, 88, null]}, "seebeck_coefficient_by_axis_microvolt_per_K": {"best conducting": {"300 K": [null, null, null, null], "600 K": [null, null, null, null], "900 K": [null, null, null, null]}, "second": {"300 K": [null, null, null, null], "600 K": [null, null, null, null], "900 K": [null, null, null, null]}, "third": {"300 K": [null, null, null, null], "600 K": [null, null, null, null], "900 K": [null, null, null, null]}}, "conductivity_over_relaxation_time_1e18_per_ohm_m_s": {"300 K": [null, null, null, null], "600 K": [null, null, null, null], "900 K": [null, null, null, null]}, "conductivity_over_relaxation_time_by_axis_1e18_per_ohm_m_s": {"best conducting": {"300 K": [null, null, null, null], "600 K": [null, null, null, null], "900 K": [null, null, null, null]}, "second": {"300 K": [null, null, null, null], "600 K": [null, null, null, null], "900 K": [null, null, null, null]}, "third": {"300 K": [null, null, null, null], "600 K": [null, null, null, null], "900 K": [null, null, null, null]}}, "undoped_seebeck_coefficient_microvolt_per_K": {"300 K": null, "600 K": null, "900 K": null}, "undoped_seebeck_coefficient_with_scattering_by_density_of_states_microvolt_per_K": {"300 K": null, "600 K": null, "900 K": null}, "undoped_seebeck_coefficient_by_axis_microvolt_per_K": {"best conducting": {"300 K": null, "600 K": null, "900 K": null}, "second": {"300 K": null, "600 K": null, "900 K": null}, "third": {"300 K": null, "600 K": null, "900 K": null}}, "undoped_conductivity_over_relaxation_time_1e18_per_ohm_m_s": {"300 K": null, "600 K": null, "900 K": null}, "undoped_conductivity_over_relaxation_time_by_axis_1e18_per_ohm_m_s": {"best conducting": {"300 K": null, "600 K": null, "900 K": null}, "second": {"300 K": null, "600 K": null, "900 K": null}, "third": {"300 K": null, "600 K": null, "900 K": null}}, "undoped_carriers_of_each_sign_per_cm3": {"300 K": 2.8e+16, "600 K": 3.8e+18, "900 K": 2.5e+19}, "fermi_level_below_the_valence_band_top_eV": {"300 K": [-0.1, -0.04, 0.03, 0.16], "600 K": [-0.2, -0.15, -0.03, 0.14], "900 K": [-0.21, -0.2, -0.1, 0.12]}, "conductivity_mass_in_electron_masses": {"300 K": [null, null, null, null], "600 K": [null, null, null, null], "900 K": [null, null, null, null]}, "seebeck_mass_in_electron_masses": {"300 K": [1.3, 1.3, 1.3, null], "600 K": [null, 1.4, 1.4, null], "900 K": [null, null, 1.5, 1.6]}, "highest_power_factor_over_relaxation_time_1e10_W_per_m_K2_s": {"300 K": null, "600 K": null, "900 K": null}, "doping_at_that_power_factor_per_cm3": {"300 K": null, "600 K": null, "900 K": null}, "seebeck_coefficient_at_that_power_factor_microvolt_per_K": {"300 K": null, "600 K": null, "900 K": null}, "gap_of_these_bands_eV": 0.37}, "structure": {"cell": {"a": 13.019, "b": 4.34, "c": 13.323, "beta": 109.01}, "sites": [["Bi", "2e", 0.0502, 0.25, 0.3321], ["Bi", "2e", 0.424, 0.25, 0.8574], ["Bi", "2e", 0.6513, 0.25, 0.5651], ["Sb", "2e", 0.816, 0.25, 0.0295], ["Te", "2e", 0.0264, 0.25, 0.8834], ["Te", "2e", 0.2411, 0.25, 0.2613], ["Te", "2e", 0.388, 0.25, 0.0692], ["Te", "2e", 0.4337, 0.25, 0.6124], ["Te", "2e", 0.7548, 0.25, 0.2152], ["Te", "2e", 0.8688, 0.25, 0.5078]], "relaxed_in": "r²SCAN+rVV10", "starting_structure": "a calculated one from the Alexandria database"}, "ground_state": {"method": "r²SCAN+rVV10", "program": "dft", "energy_above_hull_meV_per_atom": 43, "magnetic_order": "none"}, "notes_on_the_results": {"notes": ["The undoped crystal's own electrons and holes change the coefficient by 10 μV/K or more up to 10¹⁹ per cm³ at 600 K and up to 10²⁰ at 900 K, and the second set's often at heavier doping and lower temperature too. Those values, of which some even have their sign reversed, hang on the gap, and on giving electrons and holes the same relaxation time. r²SCAN usually makes a gap too narrow. HSE06 gives these bands a gap of 0.48 eV.", "The bands have a gap of 0.37 eV, against a gap of 0.76 eV without spin–orbit coupling.", "The sums count the calculated bands' states within 1.2 eV of the band edges, with BoltzTraP2's limit on the Fermi function's argument (fd._FD_XMAX) set to 60. For the second set, our script finds the mean squared velocity at each energy in bins of 0.005 meV, on up to eight randomly shifted k-meshes.", "BoltzTraP2 interpolated the bands from 2,596 k-points that symmetry leaves distinct, and misses further points near the edges by about 1 meV. The crystal's lattice planes lie up to 12.6 Å apart, so each k-point near a band edge was put on a line of 16 across the zone, at right angles to those planes. As a check, the sums were repeated with lines of half as many, and with a Fourier series that is smoother from one line to the next, each time with other random shifts. That changes the given tables of Seebeck coefficients and conductivities by 5% or less, with a coefficient's size taken as at least 86 μV/K and at most 500. Any that it changes by over 5%, or doesn't give, is null, as is an axis's coefficient wherever its conductivity is. So is any mass or power factor that rests on one, or itself changes by over 10%, or whose best doping isn't settled."]}, "run_times": {"this_property": ["r²SCAN single point, 2 runs (20 atoms): 22 s (18 k-points) and 38 s (56 k-points) on 4 vCPUs (Intel Xeon).", "r²SCAN single point with band energies, 3 runs (20 atoms, 36 k-points): from 36 s (bands at 37 k-points) to 51 s (bands at 72 k-points) on 4 vCPUs, summing to 2.2 min.", "r²SCAN single point with band energies (20 atoms, 36 k-points, bands at 42 k-points): 3 s on one H100 GPU.", "r²SCAN+SOC single point with band energies, 4 runs (20 atoms, 36 k-points): from 5 s (bands at 20 k-points) to 8 s (bands at 103 k-points) on one H100 GPU, summing to 27 s.", "r²SCAN+SOC single point with band energies, 19 runs (20 atoms, 36 k-points): from 2.2 min (bands at 91 k-points) to 12 min (bands at 125 k-points) on 16 vCPUs, summing to 2.2 h.", "BoltzTraP2, band interpolation and Boltzmann transport, 3 runs (20 atoms, 20 bands): from 22 s (1,308 irreducible k-points) to 49 s (2,596 irreducible k-points) on 4 vCPUs, summing to 1.9 min.", "Together these used 35 vCPU-hours and 30 s of an H100."]}}